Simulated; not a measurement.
{"formula": "CuSb2", "space_group": "P-3m1", "property": "Mössbauer parameters", "of": {"nucleus": "121Sb"}, "method": {"name": "r²SCAN+rVV10", "program": "dft", "known_error": "In our tests its isomer shifts missed 16 measured ones by 0.5 mm/s on average, and its quadrupole couplings missed 83 measured ones of various elements, three of them Sb's, by 10% in the median."}, "notes": ["The parameters are for atoms at rest. Velocities are for the γ ray of 37.13 keV. The coupling is eQVzz, for the ground level's tabulated quadrupole moment Q of −543 mb (Stone, IAEA, INDC(NDS)-0833, 2021).", "The isomer shift is against InSb, from the density at the nucleus by a straight line that is fitted to the measured shifts of 16 sites. In our tests that line put InSb itself at +0.47 mm/s, and not at zero. How well it ranks similar crystals hasn't been tested.", "Spin–orbit coupling is left out, which can move the gradients at and beside Sb. In our tests it moved some heavy elements' by next to nothing, and Bi's in Bi₂Se₃ by over half."], "structure": {"cell": {"a": 3.986, "c": 4.902}, "sites": [["Cu", "1a", 0, 0, 0], ["Sb", "2d", "1/3", "2/3", 0.2562]], "relaxed_in": "r²SCAN+rVV10", "starting_structure": "a calculated one from the Alexandria database"}, "values": {"sites": {"Sb": {"isomer_shift_mm_per_s": -2.28, "quadrupole_coupling_mm_per_s": -5.07, "Vzz_1e21_V_per_m2": 11.6, "asymmetry": 0, "Vzz_axis": "along c"}}}, "ground_state": {"method": "r²SCAN+rVV10", "program": "dft", "energy_above_hull_meV_per_atom": 109, "magnetic_order": "none"}, "notes_on_the_results": {"notes": ["By Löwdin's projections, Sb's valence shell holds 1.83 s and 3.35 p electrons, of which the p orbital along the axis of Vzz holds 1.03 electrons, and the two across it 1.16 each on average. These counts move charge from anions to cations, so they compare only between sites with like neighbours, and to about 0.03 electron. In our tests an imbalance of under 0.2 electron followed the gradient poorly. In a few test crystals an s electron was worth about −19 mm/s of shift, and a p electron +1.", "The remaining notes are on the crystal's structure and ground state.", "Another structure of this formula, one built by analogy with a form of AuSb₂, in space group Pa-3, lies 19 meV per atom below the crystal."]}, "run_times": {"this_property": ["r²SCAN+rVV10 single point with electric field gradients, 2 runs (3 atoms): 12 s (6,174 k-points) and 33 s (17,664 k-points) on 16 vCPUs (Intel Xeon).", "r²SCAN+rVV10 single point (3 atoms, 3,888 k-points): 50 s on 4 vCPUs (Intel Xeon).", "Together these used 15 vCPU-minutes."]}}